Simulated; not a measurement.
{"formula": "SrCa7Mn7TiO24", "space_group": "R3m", "property": "orbital make-up of the electronic states", "method": {"name": "r²SCAN+U (U = 1.7 eV on Mn and 1.4 eV on Ti), with Löwdin's projections of the states", "program": "our DFT code", "known_error": "In our tests on eleven compounds of Cr to Ni, VASP's U, which acts on other orbitals than our DFT code's, gave the d states 1 to 9 points more of the valence edge, in one made the lowest empty state another band's, and moved the d states' centre up by up to 0.4 eV and the anion's p down by up to 0.6 in the five where those were compared, while another choice of orbitals often changes a share by 10 to 60% of itself."}, "notes": ["Our DFT code projects the states on free atoms' orbitals, made orthogonal by Löwdin's method, and our own script averages over energy, so counts and shares are approximate.", "A shell's centre is the mean energy of the middle 80% of its filled states, over all its element's atoms, and its marks are the means around their 10% and 90% points. Its count includes its share of the bonds, so a formally empty shell has one too.", "What a shell has below the lowest energy that is counted, as in the 2s bands of N, O and F, is left out, so its count can be short.", "Energies are from the valence-band top, and states are counted down to −12 eV. A shell may have gaps between its marks, so its centre is a mean and needn't be a level. Weight in a distant band can pull a mark far out, and the centre too.", "The U lowers the filled states of the shell that it acts on and raises the empty ones, so these figures depend on its size.", "The shares of the highest filled and the lowest empty state are means over any states that are degenerate with them. Those within 0.3 eV can differ, since a flatter band nearby can outweigh that state.", "The rest of the states lies in shells that aren't named, such as most elements' outer s, or in no orbital, as between the atoms. Most metals' empty p shells aren't projected on, so their neighbours' counts and shares take in part of that weight.", "The empty d shells of Sr and Ca are projected on for the shares, and not for the counts.", "The d shells of Sr and Ca are wide enough to take in part of the neighbours' states, so their weight in the filled states can be too high.", "The remaining notes are on the crystal's structure and ground state.", "In our tests on oxides, the gap in r²SCAN with a U missed measured ones by 0.5 eV on average, and was about as often too wide as too narrow.", "r²SCAN+U can choose the wrong magnetic order, or give one to a crystal that really has none."], "values": {"filled_shells": {"Mn 3d": {"electrons_per_atom": 4.8, "centre_eV": -4.48, "lower_mark_eV": -5.9, "upper_mark_eV": -1.3}, "Ti 3d": {"electrons_per_atom": 2.0, "centre_eV": -3.85, "lower_mark_eV": -5.5, "upper_mark_eV": -1.8}, "O 2p": {"electrons_per_atom": 5.1, "centre_eV": -2.74, "lower_mark_eV": -5.6, "upper_mark_eV": -0.6}}, "shares_within_0.3_eV_of_the_valence_band_top_percent": {"O 2p": 98, "Ca 3d": 1, "the rest": 1}, "shares_within_0.3_eV_of_the_conduction_band_bottom_percent": {"Mn 3d": 80, "O 2p": 10, "the rest": 10}, "shares_of_the_highest_filled_state_percent": {"O 2p": 99}, "shares_of_the_lowest_empty_state_percent": {"Mn 3d": 85, "O 2p": 4, "Ca 3d": 1, "the rest": 10}, "other_spins_edge_below_the_valence_band_top_eV": 0.05, "other_spins_edge_above_the_conduction_band_bottom_eV": 0.0, "top_and_bottom_have_opposite_spins": false}, "structure": {"cell": {"a": 10.612, "c": 13}, "sites": [["Sr", "3a", 0, 0, -0.0009], ["Ca", "3a", 0, 0, 0.4959], ["Ca", "9b", 0.1653, 0.8347, 0.3307], ["Ca", "9b", 0.1678, 0.8322, 0.8321], ["Mn", "3a", 0, 0, 0.2489], ["Mn", "9b", 0.1662, 0.8338, 0.581], ["Mn", "9b", 0.1672, 0.8328, 0.0817], ["Ti", "3a", 0, 0, 0.7467], ["O", "9b", 0.0843, 0.9157, 0.1669], ["O", "9b", 0.0845, 0.9155, 0.6628], ["O", "9b", 0.2479, 0.7521, 0.4981], ["O", "9b", 0.2504, 0.7496, 0.9986], ["O", "18c", 0.0004, 0.2532, 0.9983], ["O", "18c", 0.0844, 0.4174, 0.1646]], "relaxed_in": "r²SCAN+U (U = 1.7 eV on Mn and 1.4 eV on Ti)", "starting_structure": "a calculated one from the Materials Project"}, "ground_state": {"method": "r²SCAN+U", "program": "our DFT code", "energy_above_hull_meV_per_atom": 59, "magnetic_order": "ferrimagnetic"}, "run_times": {"this_property": ["Our DFT code, r²SCAN+U single point with density of states, 2 runs (40 atoms, 4×4×4 k-mesh, 8×8×8 k-mesh for the density of states, spin-polarised): 3.0 to 8.6 min each on 16 vCPUs.", "Of these, the runs added for the analysis of the shells (methods run: r²SCAN+U) used 48 vCPU-minutes.", "Of these, the runs added for the analysis of the band edges (methods run: r²SCAN+U) used 2.3 vCPU-hours.", "A calculation may also rest on runs that weren't added for it."]}}